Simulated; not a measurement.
{"formula": "Ag3Au4Ge", "space_group": "I4/mmm", "property": "relaxed structure and formation energy", "method": {"name": "r²SCAN", "program": "dft", "known_error": "On alloys and other crystals with few anions or none in our tests, it missed measured formation enthalpies by 0.05 eV per atom and volumes by 1.5% on average. Its competing phases and elements may have used any of our builds. Put on one zero, their energies agreed within 0.13 meV per atom in nine of ten, but about one magnetic run in fifty ended in another state."}, "notes": ["The values with spin–orbit coupling rest on a further run, with no atom moved. All the others leave it out.", "The hull is built from a list of measured and predicted phases of these elements, in the same method. Most of those were relaxed by a learned potential and then loosely by DFT, which in a few left the potential's cell as it was.", "In our tests the cohesive energies of 22 transition metals missed by 0.4 eV per atom on average, and a compound carries its elements' errors in proportion.", "The states at the Fermi level are averaged over about 0.1 eV.", "A label such as Ag1 counts that element's sites, in the structure's order.", "The formation energy is relative to fcc Ag, fcc Au and diamond Ge.", "Our list of phases has no other structure of this formula, so none was compared."], "structure": {"cell": {"a": 4.212, "c": 15.759}, "sites": [["Ag", "2a", 0, 0, 0], ["Ag", "4e", 0, 0, 0.2486], ["Au", "8g", 0, 0.5, 0.1239], ["Ge", "2b", 0, 0, 0.5]], "relaxed_in": "r²SCAN", "before_relaxation": {"source": "a calculated one from the Alexandria database", "space_group": "Immm", "cell": {"a": 3.009, "b": 4.823, "c": 20.102}, "sites": [["Ag", "2a", 0, 0, 0], ["Ag", "4i", 0, 0, 0.2643], ["Au", "4j", 0.5, 0, 0.14], ["Au", "4j", 0.5, 0, 0.3865], ["Ge", "2c", 0.5, 0.5, 0]]}}, "values": {"formation_energy_eV_per_atom": 0.02, "energy_above_hull_meV_per_atom": 84, "cohesive_energy_eV_per_atom": 3.25, "band_gap_eV": 0.0, "states_at_fermi_level_per_eV_per_atom": 0.27, "unenhanced_sommerfeld_coefficient_mJ_per_K2_per_mol_of_atoms": 0.63, "density_g_per_cm3": 14.07, "volume_Å3_per_atom": 17.47, "magnetic_order": "none", "formation_energy_with_spin_orbit_eV_per_atom": 0.025, "band_gap_with_spin_orbit_eV": 0.0, "states_at_fermi_level_with_spin_orbit_per_eV_per_atom": 0.27, "dimensions_of_bonding": 3, "is_polar": false, "nearest_neighbours_Å": {"Ag–Au": 2.87, "Au–Ge": 2.87}, "neighbours": {"Ag1": "8 Au at 2.87 Å and 4 Ge at 2.98 Å [cuboctahedron]", "Ag2": "8 Au (4 at 2.88 and 4 at 2.91 Å) and 4 Ag at 2.98 Å [cuboctahedron]", "Au": "6 Ag (2 at 2.87, 2 at 2.88 and 2 at 2.91 Å), 2 Ge at 2.87 Å and 4 Au at 2.98 Å [cuboctahedron]", "Ge": "8 Au at 2.87 Å and 4 Ag at 2.98 Å [cuboctahedron]"}, "lowest_mixture_of_other_formulas": [{"formula": "Ag2Au3", "space_group": "P4/m", "share_of_atoms": 0.625, "formation_energy_eV_per_atom": -0.071, "structure_is_from": "OQMD"}, {"formula": "AgAu", "space_group": "P4/mmm", "share_of_atoms": 0.25, "formation_energy_eV_per_atom": -0.079, "structure_is_by_analogy": true}, {"formula": "Ge", "share_of_atoms": 0.125}], "energy_above_that_mixture_meV_per_atom": 84}, "notes_on_the_results": {"notes": ["DFT reaches this structure both by itself and after a learned potential has taken the relaxation's first steps. No distortion of lower symmetry was looked for, except any that an order of spins or orbitals brings, so the crystal may be unstable against one.", "The crystal's relaxation began in space group Immm with 8 atoms in the primitive cell, and ended within 0.03 Å of the higher symmetry of space group I4/mmm.", "No lower state came from starting with parallel or opposed spins."]}, "run_times": {"relaxation_and_ground_state": ["The learned potential PET-MAD, first guess at the structure, which DFT may not use (8 atoms): 13 s on 4 vCPUs (AMD EPYC).", "r²SCAN single point, 11 runs (8 atoms): from 7 s (64 k-points, spin-polarised) to 28 s (640 k-points) on 4 vCPUs, summing to 3.3 min.", "r²SCAN single point, 4 runs (16 atoms, 144 k-points, spin-polarised, light settings): 24 to 41 s each on 16 vCPUs (Intel Xeon), summing to 2.3 min.", "r²SCAN relaxation, 4 runs (8 atoms): from 7 s (320 k-points, 8 steps) to 58 s (640 k-points, 14 steps) on 16 vCPUs, summing to 98 s.", "r²SCAN relaxation (8 atoms, 96 k-points, 5 steps): 18 s on 4 vCPUs (Intel Xeon).", "r²SCAN single point with band energies (8 atoms, 336 k-points, bands at 296 k-points): 13 s on 16 vCPUs (Intel Xeon).", "r²SCAN single point with density of states (8 atoms, 147 k-points, 1,176-point k-mesh for the density of states): 29 s on 4 vCPUs (Intel Xeon).", "r²SCAN+SOC single point with density of states (8 atoms, 147 k-points, 1,176-point k-mesh for the density of states): 37 s on 16 vCPUs (Intel Xeon).", "Together these used 93 vCPU-minutes."]}}